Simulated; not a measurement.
{"formula": "Pr2MoO6", "space_group": "I4_1/acd", "property": "effective masses", "method": {"name": "r²SCAN without spin–orbit coupling or phonons, as the bare bands' conductivity masses, averaged over each edge's carriers at 300 K", "program": "Our DFT code and BoltzTraP2 26.3.1"}, "notes": ["A carrier's mass is the harmonic mean over directions.", "The distance to the next band is the least at one k-point, among the states within 0.1 eV of the edge.", "Real 4f levels, which are left out, can lie within the gap, and then take the place of a band edge.", "Values are capped at 50 mₑ. A heavier mass is only rough, and the interpolation's noise can make it far too light.", "Coordinates of k are in the reciprocal axes of the conventional cell.", "The remaining notes are on the crystal's structure and ground state.", "Pr is calculated as trivalent, with its 4f electrons held in the core, so their moment and levels are left out. Its PAW file is pslibrary's, regenerated with an added f projector that was set by agreement with VASP.", "Pr's filled 4f level can really lie above the anions' bands, and narrow the gap greatly.", "The gap in r²SCAN is usually too narrow, unless a real 4f level lies inside it."], "caution": "Some of these results are doubtful; see the notes after them.", "structure": {"origin_choice": 2, "cell": {"a": 5.75, "c": 31.882}, "sites": [["Pr", "16d", 0, 0.25, 0.0383], ["Mo", "8a", 0, 0.25, 0.375], ["O", "16e", 0.2441, 0, 0.25], ["O", "32g", 0.1674, 0.0799, 0.8394]], "relaxed_in": "r²SCAN", "starting_structure": "a measured one from the Crystallography Open Database"}, "values": {"electron_mass_mₑ": 4.1, "electron_masses_by_direction_mₑ": {"in the ab plane": 2.8, "along c": "over 50"}, "electron_density_of_states_mass_mₑ": 5.3, "effective_density_of_conduction_states_at_300_K_per_cm3": 3.1e+20, "conduction_bottom_at": "Γ", "distance_to_the_next_conduction_band_eV": 0.0, "hole_mass_mₑ": 2.5, "hole_masses_by_direction_mₑ": {"in the ab plane": 1.7, "along c": "over 50"}, "hole_density_of_states_mass_mₑ": 9.9, "effective_density_of_valence_states_at_300_K_per_cm3": 7.8e+20, "valence_top_at": "near k = (0.47, 0, 1)", "distance_to_the_next_valence_band_eV": 0.0}, "ground_state": {"method": "r²SCAN", "program": "our DFT code", "energy_above_hull_meV_per_atom": 0, "magnetic_order_without_4f_moments": "none"}, "notes_on_the_results": {"notes": ["Electrons, whose edge lies at Γ: 2.80 mₑ in the ab plane and 55 along c, with a harmonic mean of 4.10. Their density-of-states mass, with all bands and valleys, is 5.34 mₑ. At the edge's own wavevector, the next band lies 0.02 eV higher. Among the states within 0.1 eV of the edge, that vertical distance falls to zero.", "Holes, whose edge lies at a point near k = (0.47, 0, 1): 1.70 mₑ in the ab plane and 260 along c, with a harmonic mean of 2.55. Their density-of-states mass, with all bands and valleys, is 9.88 mₑ. At the edge's own wavevector, the next band lies 0.01 eV lower. Among the states within 0.1 eV of the edge, that vertical distance falls to zero.", "The remaining notes are on the crystal's structure and ground state.", "The crystal's relaxation began in space group I-4c2 with 36 atoms in the primitive cell, and ended within 0.03 Å of the higher symmetry of space group I4_1/acd."], "on_the_method": {"known_error": "We have no test on bands as narrow as its electrons', whose masses depend strongly on the functional, and whose real carriers often hop as small polarons."}}, "run_times": {"this_property": ["Our DFT code, r²SCAN single point with band energies, 5 runs (36 atoms, 25 k-points): from 16 s (bands at 18 k-points) to 1.8 min (bands at 320 k-points) on 16 vCPUs (AMD EPYC), summing to 5.1 min.", "Our DFT code, r²SCAN single point with band energies (36 atoms, 25 k-points, bands at 2 k-points): 20 s on 4 vCPUs (AMD EPYC).", "BoltzTraP2, band interpolation and Boltzmann transport (36 atoms, 20 bands, 334 irreducible k-points): 8 s on 4 vCPUs (AMD EPYC).", "Together these used 84 vCPU-minutes."]}}